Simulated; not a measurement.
{"formula": "LaOF", "space_group": "F-43m", "property": "refractive index and optical absorption", "method": {"name": "r²SCAN by independent particles, moved to HSE06's gap, without excitons, local fields, phonons or spin–orbit coupling", "program": "dft", "known_error": "In our tests on 54 crystals with direct gaps over 1.2 eV, it missed the refractive index measured below the gap by 3% on average, while Abbe numbers were about a quarter too high, and absorption near the edge was often only half the measured."}, "notes": ["r²SCAN misplaces the f levels of La, so the transitions from or to them are unreliable.", "The onsets share the error of HSE06's gap. In our tests on 19 crystals other than halides to which it gave over 6 eV, HSE06 missed the measured gap, mostly an edge of absorption, by 0.65 eV on average, and was usually too narrow.", "The remaining notes are on the crystal's structure and ground state.", "The gap in r²SCAN is typically 20 to 30% too narrow, by our tests."], "caution": "The crystal's structure or ground state is in some doubt; see the notes after the results.", "structure": {"cell": {"a": 5.744}, "sites": [["La", "4a", 0, 0, 0], ["O", "4c", 0.25, 0.25, 0.25], ["F", "4d", 0.75, 0.75, 0.75]], "relaxed_in": "r²SCAN", "starting_structure": "a calculated one from the Materials Project"}, "values": {"refractive_index_at_long_wavelengths": 1.82, "electronic_permittivity": 3.32, "refractive_index_at_589_nm": 1.84, "abbe_number": 50, "onset_of_direct_absorption_at_1_per_μm_eV": 6.73, "onset_above_band_gap_eV": 0.01, "onset_of_direct_absorption_at_10_per_μm_eV": 6.73, "direct_absorption_at_589_nm_per_μm": 0, "efficiency_of_an_ideal_solar_cell_0.5_μm_thick_by_direct_absorption_percent": 0.0}, "ground_state": {"method": "r²SCAN", "program": "dft", "energy_above_hull_meV_per_atom": 49, "magnetic_order": "none"}, "notes_on_the_results": {"notes": ["Every transition is moved up by 1.36 eV, which makes the least direct gap 6.73 eV, as in HSE06. That is also its band gap, to within 0.02 eV.", "The transition across r²SCAN's least direct gap, at W, is weak: its Kane energy 2|p|²/m is 0.27 eV, as a mean over polarisations. The first transition at that point whose mean Kane energy is 1 eV or more lies 2.58 eV higher. But absorption is strong just above that gap, so the transition across the least direct gap doesn't describe the edge.", "Up to 14 eV, the mean ε₂, smoothed by 0.1 eV, has 6 peaks, of which the lowest in energy and the most prominent are 4.3 at 7.5 eV, 5.8 at 9.1 eV, 5.1 at 10.0 eV and 5.4 at 11.1 eV.", "The remaining notes are on the crystal's structure and ground state.", "The crystal lies 49 meV per atom above another structure of this formula, one from the Materials Project in space group P4/nmm."]}, "run_times": {"this_property": ["HSE06 single point with band energies, 2 runs (3 atoms, 5×5×5 k-mesh): 4 s (bands at 2 k-points) and 6 s (bands at 3 k-points) on 16 vCPUs (Intel Xeon).", "r²SCAN single point with independent-particle optics (3 atoms, 7×7×7 k-mesh, 35 bands, k·p interpolation between the k-points): 18 s on 4 vCPUs (Intel Xeon).", "r²SCAN single point with independent-particle optics (3 atoms, 7×7×7 k-mesh, 1 k-point for the optics, 19 empty bands): 7 s on 4 vCPUs (Intel Xeon).", "Together these used 4.3 vCPU-minutes."]}}